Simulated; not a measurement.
{"formula": "K2ReF6", "space_group": "P-3m1", "property": "electronic permittivity and Born charges", "method": {"name": "HSE06 perturbation theory, with the ions held, on the structure from r²SCAN, in its magnetic order and averaged over that order's domains", "program": "our DFT code", "known_error": "In our tests of HSE06 on 15 magnetic insulators, beside four in which it gave no value or didn't finish, the electronic permittivity was typically 6% from the measured one, and no crystal's mean error was much over 10%, except in two compounds of Eu, whose values were 20 and 51% too high, but no tested crystal had a moment on a 4d or 5d metal."}, "notes": ["The indices and the reflectance, at normal incidence, hold well below the gap and above the vibrations, and the polarisability is by Clausius and Mossotti's relation. A single permittivity is a mean over directions, and the single index and the reflectance follow from the mean electronic permittivity. The principal indices are listed lowest first, and the birefringence is their spread.", "Tensors have x along a and y in the plane of a and b, and a Born tensor is that of the atom at its site's listed position, with a row for each direction of the field.", "The structure's stability wasn't tested in HSE06.", "The values leave out spin–orbit coupling.", "The remaining notes are on the crystal's structure and ground state.", "With spin–orbit coupling a gap in r²SCAN is usually too narrow, so it needn't be nearer the real one than the gap without.", "The magnetic orders were compared without spin–orbit coupling, which is strong on Re, and can change which is lowest.", "r²SCAN can choose the wrong magnetic order, or give one to a crystal that really has none."], "caution": "The crystal's structure or ground state is in some doubt; see the notes after the results.", "values": {"electronic_permittivity": 2.18, "refractive_index": 1.48, "principal_refractive_indices": [1.462, 1.484, 1.484], "birefringence": 0.022, "reflectance_below_the_gap": 0.037, "electronic_polarisability_Å3_per_formula_unit": 9.04, "electronic_permittivity_tensor": [[2.2, 0, 0], [0, 2.2, 0], [0, 0, 2.14]], "born_charges_e": [{"site": "K", "mean": 1.25, "tensor": [[1.26, 0, 0], [0, 1.26, 0], [0, 0, 1.23]]}, {"site": "Re", "mean": 3.68, "tensor": [[3.82, 0, 0], [0, 3.82, 0], [0, 0, 3.41]]}, {"site": "F", "mean": -1.03, "tensor": [[-1.27, 0.36, 0.45], [0.36, -0.85, -0.26], [0.48, -0.28, -0.98]]}]}, "structure": {"cell": {"a": 5.851, "c": 4.523}, "sites": [["K", "2d", "1/3", "2/3", 0.2909], ["Re", "1a", 0, 0, 0], ["F", "6i", 0.164, 0.836, 0.7699]], "relaxed_in": "r²SCAN", "starting_structure": "a measured one from the Crystallography Open Database"}, "ground_state": {"method": "r²SCAN", "program": "our DFT code", "energy_above_hull_meV_per_atom": 0, "magnetic_order": "antiferromagnetic"}, "notes_on_the_results": {"notes": ["The remaining notes are on the crystal's structure and ground state.", "Only estimates put some other structures of this formula higher, so one may still be lower. They rest partly on stored DFT results in our DFT code's r²SCAN+rVV10 and VASP's r²SCAN, shifted by a fit to the scale of our DFT code's r²SCAN, and partly on a structure that a learned potential relaxed, and DFT didn't.", "Without a U, the gap in r²SCAN of a compound with moments on an open d shell can be several times too narrow."]}, "run_times": {"this_property": ["Our DFT code, HSE06 single point (18 atoms, 18 k-points, spin-polarised): 16 s on 16 vCPUs (AMD EPYC).", "Our DFT code, HSE06 DFPT permittivity and Born charges with their ground state (18 atoms, 18 k-points, further k-points of its own for the field's response, spin-polarised): 1.9 min on 32 vCPUs (AMD EPYC).", "Together these used 66 vCPU-minutes."]}}